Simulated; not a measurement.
{"formula": "TlLuBeF6", "space_group": "P2_1/m", "property": "relaxed structure and formation energy", "method": {"name": "r²SCAN", "program": "our DFT code", "known_error": "On oxides and halides in our tests, it missed measured formation enthalpies by 0.07 eV per atom and volumes by 1% on average. Its competing phases and elements may have used any of our builds. Put on one zero, their energies agreed within 0.13 meV per atom in nine of ten, but about one magnetic run in fifty ended in another state."}, "notes": ["A learned potential took the relaxation's first steps, and DFT finished it. No distortion of lower symmetry was looked for, except any that an order of spins or orbitals brings, so the crystal may be unstable against one.", "The values with spin–orbit coupling rest on a further run, with no atom moved. All the others leave it out. In our tests on six compounds, our DFT code and VASP differed by 0.01 eV per atom on average in the coupling's effect on the formation energy.", "The hull is built from a list of measured and predicted phases of these elements, in the same method. Most of those were relaxed by a learned potential and then loosely by DFT, which in a few left the potential's cell as it was.", "Without spin–orbit coupling, which lowers free atoms of Tl, Pb, Bi and Po, the cohesive energy is too high.", "A label such as F1 counts that element's sites, in the structure's order.", "Our list of phases has no other structure of this formula, so none was compared.", "Without spin–orbit coupling, the gap in r²SCAN of a halide of Tl or Pb is typically about 10% too narrow.", "With spin–orbit coupling a gap in r²SCAN is usually too narrow, so it needn't be nearer the real one than the gap without."], "values": {"formation_energy_eV_per_atom": -3.59, "energy_above_hull_meV_per_atom": 0, "cohesive_energy_eV_per_atom": 5.31, "band_gap_eV": 5.87, "gap_is_direct": false, "least_direct_gap_eV": 6.07, "density_g_per_cm3": 6.9, "volume_Å3_per_atom": 13.42, "magnetic_order": "none", "formation_energy_with_spin_orbit_eV_per_atom": -3.565, "band_gap_with_spin_orbit_eV": 5.47, "least_direct_gap_with_spin_orbit_eV": 5.65, "dimensions_of_bonding": 3, "is_polar": false, "nearest_neighbours_Å": {"Be–F": 1.53, "Lu–F": 2.2, "Tl–F": 2.8}, "neighbours": {"Tl": "12 F at 2.80 to 3.35 Å and 2 Be at 3.34 Å [2 more F at 3.52 Å]", "Lu": "8 F at 2.20 to 2.31 Å", "Be": "4 F (1 at 1.53, 2 at 1.55 and 1 at 1.56 Å) [BeF₄ tetrahedron]", "F1": "1 Be at 1.56 Å, 1 Lu at 2.31 Å and 3 Tl (2 at 3.01 and 1 at 3.27 Å)", "F2": "1 Be at 1.53 Å, 1 Lu at 2.24 Å and 1 Tl at 3.35 Å", "F3": "1 Be at 1.55 Å, 1 Lu at 2.20 Å and 2 Tl at 3.03 and 3.23 Å", "F4": "2 Lu at 2.23 and 2.24 Å (113° apart) and 2 Tl at 2.80 and 2.83 Å"}, "shortest_distances_of_other_pairs_Å": {"Lu–Be": 3.68, "Lu–Lu": 3.74, "Tl–Tl": 3.94}, "lowest_mixture_of_other_formulas": [{"formula": "TlLu3F10", "space_group": "P6_3mc", "share_of_atoms": 0.518, "formation_energy_eV_per_atom": -4.063, "structure_is_by_analogy": true}, {"formula": "TlBeF3", "space_group": "Pnma", "share_of_atoms": 0.37, "formation_energy_eV_per_atom": -2.912, "structure_is_from": "Alexandria"}, {"formula": "BeF2", "space_group": "P3_121", "share_of_atoms": 0.111, "formation_energy_eV_per_atom": -3.503, "structure_is_from": "the Materials Project"}], "energy_above_that_mixture_meV_per_atom": -16}, "structure": {"cell": {"a": 6.428, "b": 5.76, "c": 7.152, "beta": 114.15}, "sites": [["Tl", "2e", 0.0812, 0.25, 0.206], ["Lu", "2e", 0.3929, 0.25, 0.8191], ["Be", "2e", 0.7691, 0.25, 0.5366], ["F", "2e", 0.0041, 0.25, 0.7255], ["F", "2e", 0.5809, 0.25, 0.6163], ["F", "4f", 0.2476, 0.5335, 0.5977], ["F", "4f", 0.3227, 0.5015, 0.0256]], "relaxed_in": "r²SCAN", "before_relaxation": {"source": "a guess, made by putting other elements into another crystal's structure, and relaxing or resizing it with learned potentials", "space_group": "P2_1/m", "cell": {"a": 6.435, "b": 5.741, "c": 7.113, "beta": 114.05}, "sites": [["Tl", "2e", 0.0744, 0.25, 0.2018], ["Lu", "2e", 0.3914, 0.25, 0.8188], ["Be", "2e", 0.7692, 0.25, 0.5374], ["F", "2e", 0.0019, 0.25, 0.7304], ["F", "2e", 0.5764, 0.25, 0.6118], ["F", "4f", 0.2427, 0.5328, 0.5965], ["F", "4f", 0.3253, 0.5008, 0.0287]]}}, "notes_on_the_results": {"notes": ["Through its 12 F, Tl shares faces with 2 Tl and 4 Lu, edges with 2 Tl, 1 Lu and 3 Be, and corners with 2 Tl, 2 Lu and 2 Be. Through its 8 F, Lu shares faces with 4 Tl, edges with 1 Tl and 2 Lu, and corners with 2 Tl and 4 Be. Through its 4 F, Be shares edges with 3 Tl, and corners with 2 Tl and 4 Lu.", "The formation energy is relative to hcp Tl, hcp Lu (ferromagnetic in r²SCAN, unlike the real metal; the moments lower that metal by about 25 meV per Lu atom), hcp Be and F₂ molecules.", "The relaxed crystal is itself among the listed phases, one built by analogy with a form of RbLuBeF₆.", "No moments survive from a start with parallel spins.", "The band gap is indirect, from the zone-boundary point k = (0.5, 0.5, −0.5) to a point near k = (0, 0.42, 0.5). The least direct gap lies at a point near k = (0, 0.42, 0.5). Here k is in the reciprocal axes of the conventional cell."]}, "run_times": {"relaxation_and_ground_state": ["The learned potential PET-MAD, first guess at the structure, which DFT may not use (18 atoms): 14 s on 4 vCPUs (Intel Xeon).", "Our DFT code, r²SCAN single point, 2 runs (18 atoms): 9 s (30 k-points) and 14 s (36 k-points, spin-polarised) on 4 vCPUs (Intel Xeon).", "Our DFT code, r²SCAN relaxation, 2 runs (18 atoms): 6 s (160 k-points, 2 steps) and 11 s (36 k-points, 7 steps) on 16 vCPUs.", "Our DFT code, r²SCAN single point with band energies (18 atoms, 36 k-points, bands at 114 k-points): 6 s on 16 vCPUs (AMD EPYC).", "Our DFT code, r²SCAN single point with band energies, 2 runs (18 atoms, 36 k-points): 13 s (bands at 17 k-points) and 14 s (bands at 27 k-points) on 4 vCPUs (Intel Xeon).", "Our DFT code, r²SCAN+SOC single point with band energies, 2 runs (18 atoms, 30 k-points): 7 s (bands at 14 k-points) and 27 s (with a search for the band edges over many further k-points) on 16 vCPUs.", "Together these used 19 vCPU-minutes."]}}